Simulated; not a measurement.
{"step": "AlHCl* → AlH* + Cl*", "face": "Ru(0001)", "about": "Part of a network of reactions for the thermal atomic layer deposition of Ru on itself. The slab was cut from the crystal at rev-vdW-DF2's lattice (a = 2.711, c = 4.276 Å), and is 6.4 Å thick, with its lowest 50% of atoms held. In rev-vdW-DF2's tests of this slab with Cl, CO and an adatom, a finer k-mesh than the energies' moved an energy of adsorption by up to 0.01 eV (0.5%), a wider cell (where the site was the same) by 0.01 eV (0.6%), and more held layers by 0.07 eV (3.3%), where the percentages are of those energies' mean size.", "method": "Plane-wave PAW DFT in our DFT code. rev-vdW-DF2 made the structures and vibrations, from starts that learned potentials proposed, and r²SCAN+rVV10, optB88-vdW and RPBE are single points on those structures. optB88-vdW is close kin to rev-vdW-DF2, so their agreement shows little, and RPBE has no dispersion, so it binds large fragments too weakly. A star marks what is adsorbed. Each fragment is alone in its cell on a clean face, where a film that grows is crowded and rough. Energies are electronic, with no zero-point energy unless they say so. The slab is Ru64, with its lowest 32 atoms held, in a cell of 1.02 nm² by 22.5 Å, with a dipole correction. Its k-mesh is 2×2 shifted for structures and 3×3 shifted for energies, which are extrapolated from a Gaussian smearing of 0.2 eV. Each energy had a search for lower electronic states. rev-vdW-DF2's also tested for a magnet, and the other methods have spin only where it found one. Wavenumbers are with the slab held still, so by the reduced mass the stretch of a bond to one of its atoms is too low, by up to about half where that atom is much the lighter. Reactants and products are each at their lowest found, and apart, from runs that aren't among those timed here. Atoms count as bonded within 1.22 times the sum of their covalent radii plus 0.1 Å, and hollows of different stacking aren't told apart.", "search": "The learned potential PET-MAD began 18 scans and 40 guesses with the bonds half made, and refined the lowest, which it also tried at 24 other places. Another learned potential climbed from 32 copies of the lowest tops. DFT tried 4 of the lowest paths, and a lower one may exist. Moves between sites and conformers are taken to be faster than the step. One calculator jumped between all these structures, which is the likely cause of any warning on its trajectory's energy.", "known_errors": ["Against 15 barriers of small molecules on Ru, Rh, Ir and NiAl, derived from measurements (three are those of functionals that match molecular beams, one of them RPBE), the mean absolute error was 0.41 eV (46% of the mean size) in rev-vdW-DF2, 0.50 (55%) in r²SCAN+rVV10, 0.35 (39%) in optB88-vdW and 0.16 (18%) in RPBE. On average rev-vdW-DF2 put the 7 from the gas 0.56 eV (77%) too low, the 5 splittings on the surface 0.29 eV (31%) too low and the 3 recombinations 0.28 eV (22%) too high. In rev-vdW-DF2, 29 differences between them of over 0.2 eV (0.87 on average) were 58% off, and 86% had the right sign. So rev-vdW-DF2 missed our pass mark (0.2 eV and 25%, with differences under 50% off and 85% right in sign). RPBE met it. Trends between faces are barely tested. No measured case had a halogen, a precursor or a large ligand, or was on Mo or a silicide.", "In all 26 whole reactions that were checked against tabulated enthalpies (of metal halides, carbonyls and RuO₄), all four methods put the way from the gaseous precursor to the film too far uphill, by a mean 1.6 to 1.9 eV a molecule (47% to 57% of the mean size). Their spread doesn't show this error, and how it's shared among the steps is unknown.", "A random 162 steps were searched again on PET-MAD alone, about three times as hard and from another seed. In rev-vdW-DF2 its top was over 0.1 eV lower (about 14% of a typical barrier) in 24, and that much higher in 11. Only 10 of the lower ones were converged saddles that lead to the products, and those were at most 0.5 eV lower.", "As a test of the program alone, VASP made r²SCAN+rVV10 single points on the same structures for 1099 steps of smaller fragments without spin. Its barriers differed from our DFT code's by a mean 0.004 eV (0.6% of their mean size), and by at most 0.03."], "outcome": "The top is a saddle that was converged on DFT's forces, with a negative curvature along its mode. DFT relaxations from its two sides gave the structures before and after it. Those could stop at 0.05 eV/Å, so either may be a shelf and no true minimum.", "top_above_the_reactants_eV": {"rev-vdW-DF2": 0.62, "r²SCAN+rVV10": 0.67, "optB88-vdW": 0.68, "RPBE": 1.06, "range": "0.44 eV, 58% of their mean size (0.06 eV without RPBE)"}, "reaction_energy_eV": {"rev-vdW-DF2": 0.22, "r²SCAN+rVV10": 0.23, "optB88-vdW": 0.31, "RPBE": 0.71, "range": "0.49 eV, 133% of their mean size (0.09 eV without RPBE)", "signs": "agree"}, "rates": {"about": "By transition-state theory, at kT/h over the highest in free energy of the top and the two sides, with no tunnelling, diffusion or count of equivalent paths. Where two fragments meet, a constant is per site, and is to be multiplied by both coverages. The adsorbate's atoms vibrate harmonically on a rigid slab, with imaginary modes and those under 50 cm⁻¹ raised to that, which understates the entropy of what is loosely bound.", "°C": [200, 300, 400], "forward": {"rev-vdW-DF2_zero_point_change_to_the_top_eV": -0.01, "rev-vdW-DF2_prefactor_over_the_top_at_300_°C_per_s": "8.6e+11", "log10_rate_constant_per_s": {"rev-vdW-DF2": [5.5, 6.6, 7.4], "r²SCAN+rVV10": [5.0, 6.2, 7.1], "optB88-vdW": [4.8, 6.0, 6.9], "RPBE": [0.8, 2.7, 4.1], "range": [4.7, 3.9, 3.3], "range_without_RPBE": [0.7, 0.6, 0.5]}}, "backward": {"rev-vdW-DF2_zero_point_change_to_the_top_eV": -0.01, "rev-vdW-DF2_prefactor_over_the_top_at_300_°C_per_s": "5.5e+12", "log10_rate_constant_per_s": {"rev-vdW-DF2": [8.5, 9.3, 9.8], "r²SCAN+rVV10": [8.1, 8.9, 9.5], "optB88-vdW": [8.8, 9.5, 10.0], "RPBE": [9.0, 9.7, 10.2], "range": [0.9, 0.8, 0.7], "range_without_RPBE": [0.7, 0.6, 0.5]}}}, "in_rev-vdW-DF2": {"apart": {"AlHCl*": "Al to 3 Ru; H to 1 Ru", "AlH*": "Al to 3 Ru; H to 1 Ru", "Cl*": "Cl to 3 Ru"}, "along_the_path": {"before": {"eV_against_the_top_on_the_structures_mesh": -0.21, "parting_Al1–Cl2_Å": 2.21, "bonded": "Al to 3 Ru; Cl to 1 Ru; H to 1 Ru"}, "top": {"eV_against_the_top_on_the_structures_mesh": 0.0, "parting_Al1–Cl2_Å": 2.56, "bonded": "Al to 3 Ru; Cl to 2 Ru; H to 1 Ru"}, "after": {"eV_against_the_top_on_the_structures_mesh": -0.09, "parting_Al1–Cl2_Å": 3.22, "bonded": "Al to 3 Ru; Cl to 3 Ru; H to 1 Ru"}}, "at_the_top": {"bonds_to_the_slab_Å": {"Al1–Ru(s)": [2.45, 2.49, 2.64], "Cl2–Ru(s)": [2.51, 2.62], "H3–Ru(s)": [1.71]}, "own_bonds_Å": {"Al1–Cl2": 2.56, "Al1–H3": 1.89}, "bader_charge_e": 0.35, "bader_charges_e": {"Al1": 1.35, "Cl2": -0.59, "H3": -0.41}, "work_function_eV": {"clean": 5.3, "with_it": 4.85}, "d_band_centre_of_the_bonded_atoms_when_clean_eV": -1.46, "largest_move_of_a_slab_atom_Å": 0.1, "wavenumbers_cm-1": "63i 87 133 185 224 273 460 741 1569", "structure_Å": "Al1 0.00 0.00 1.94; Cl2 2.55 0.01 2.16; H3 0.22 1.86 1.71; Ru(s) 1.59 -0.89 0.02; Ru(s) 0.16 1.59 0.03; Ru(s) -1.25 -0.91 0.04; Ru(s) 2.89 1.48 0.03"}}, "run_times": ["a search for a fragment's poses with the learned potential PET-MAD (67 atoms): 96 s on 16 vCPUs (AMD EPYC).", "a search for a step's saddles with the learned potential PET-MAD (67 atoms): 610 s on 16 vCPUs (AMD EPYC).", "rev-vdW-DF2 search for a saddle and its ends in our DFT code, with the learned potential PET-MAD choosing the steps, 2 runs (67 atoms): 348 to 472 s each on 16 vCPUs (AMD EPYC, Intel Xeon).", "rev-vdW-DF2 relaxation of a slab in our DFT code (64 atoms): 29 s on 16 vCPUs (AMD EPYC).", "rev-vdW-DF2 single point on a slab in our DFT code, with a search for lower electronic states, 3 runs (64 to 67 atoms): 16 to 310 s each on 16 vCPUs (AMD EPYC).", "r²SCAN+rVV10 single point on a slab in our DFT code, with a search for lower electronic states, 2 runs (64 to 67 atoms): 130 to 177 s each on 16 vCPUs (AMD EPYC).", "optB88-vdW single point on a slab in our DFT code, with a search for lower electronic states, 2 runs (64 to 67 atoms): 32 to 57 s each on 16 vCPUs (AMD EPYC, Intel Xeon).", "RPBE single point on a slab in our DFT code, with a search for lower electronic states, 2 runs (64 to 67 atoms): 24 to 96 s each on 16 vCPUs (AMD EPYC, Intel Xeon).", "searches for saddles and their ends with a learned potential, and not DFT (67 atoms): 14 s on one shared H100.", "rev-vdW-DF2 force constants of an adsorbate by finite differences in our DFT code (67 atoms): 194 s on 16 vCPUs (AMD EPYC)."]}